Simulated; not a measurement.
{"formula": "Fe7C3", "space_group": "Pnma", "property": "magnetic moments under pressure", "method": {"name": "r²SCAN, from cells of slightly less and more volume with the shape and atoms relaxed, at 0 K", "program": "dft", "known_error": "In our tests of r²SCAN on three strongly magnetic metals, the net moment's fall with pressure was within 12% of the measured one in two of them, but three times too small in YFe₂, and in 29 crystals whose d ln m/d ln V was 1 or more, another meta-GGA found no magnetic order in half, and typically differed by a factor of two in the rest."}, "notes": ["The remaining notes are on the crystal's structure and ground state.", "r²SCAN puts the magnetic metals Cr, Fe and Co too low in energy beside many of their compounds, so one that has been made can seem unstable, most of all where that element is among its competing phases.", "r²SCAN can give a metal moments that are too large, or that the real one lacks, and can choose the wrong order."], "structure": {"cell": {"a": 4.502, "b": 6.856, "c": 11.815}, "sites": [["Fe", "4c", 0.0767, 0.25, 0.1271], ["Fe", "4c", 0.2521, 0.25, 0.9164], ["Fe", "4c", 0.2543, 0.25, 0.7042], ["Fe", "8d", 0.0727, 0.066, 0.3109], ["Fe", "8d", 0.25, 0.5657, 0.0208], ["C", "4c", 0.472, 0.25, 0.0633], ["C", "8d", 0.0305, 0.0274, 0.8447]], "relaxed_in": "r²SCAN", "starting_structure": "a calculated one from the Materials Project"}, "values": {"log_moment_slope_with_log_volume": 0.78, "hydrostatic_bulk_modulus_GPa": 246}, "measured": ["Measured on Fe7C3 (phase not stated): bulk modulus 186 GPa (300 K, ferromagnetic, powder X-ray diffraction).", "Measured on Fe7C3 (phase not stated): bulk modulus 201 GPa (ferromagnetic, K' fixed at 4, powder X-ray diffraction)."], "ground_state": {"method": "r²SCAN", "program": "dft", "energy_above_hull_meV_per_atom": 189, "magnetic_order": "ferromagnetic"}, "notes_on_the_results": {"notes": ["With 2% less and more volume (steps of 0.02 in ln V), and the shape and atoms relaxed, in the same magnetic order, the pressure changes by +5.19 and −4.64 GPa, which is a bulk modulus of 246 GPa. Each 1% of volume changes a by 0.37%, b by 0.32% and c by 0.31%.", "The integral of the spin density's size, which is 1.70 μB per atom, changes by −1.53% when squeezed and by +1.58% when stretched, so d ln m/d ln V is 0.78. The net moment changes by −0.179 and +0.188 μB per formula unit."]}, "run_times": {"this_property": ["r²SCAN relaxation in a fixed cell, 8 runs (40 atoms, 240 k-points, spin-polarised): from 82 s to 11 min (both of those: 3 steps) on 16 vCPUs, summing to 38 min."]}}